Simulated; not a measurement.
{"formula": "Mn3As2", "space_group": "Cmc2_1", "property": "band gap", "method": {"name": "HSE06, without phonons or spin–orbit coupling", "program": "dft", "known_error": "In our tests HSE06 closed several narrow gaps, of up to 0.3 eV, and an optical one of 0.75 eV. A zero can also be false where the real crystal has a lower symmetry."}, "notes": ["The run keeps the crystal's symmetry, so it could miss a gap that needs orbitals or charges to order.", "The remaining notes are on the crystal's structure and ground state.", "r²SCAN can give a metal moments that are too large, or that the real one lacks, and can choose the wrong order.", "r²SCAN's large moments on Mn made several metals' volumes over 5% too large in our tests."], "caution": "The crystal's structure or ground state is in some doubt; see the notes after the results.", "values": {"band_gap_eV": 0.0}, "structure": {"cell": {"a": 3.764, "b": 13.748, "c": 13.254}, "sites": [["Mn", "4a", 0, 0.0321, 0], ["Mn", "4a", 0, 0.1004, 0.3307], ["Mn", "4a", 0, 0.1765, 0.5823], ["Mn", "4a", 0, 0.2316, 0.8727], ["Mn", "4a", 0, 0.3743, 0.6699], ["Mn", "4a", 0, 0.428, 0.3052], ["As", "4a", 0, 0.0102, 0.6868], ["As", "4a", 0, 0.2526, 0.2254], ["As", "4a", 0, 0.3399, 0.4846], ["As", "4a", 0, 0.4004, 0.9553]], "relaxed_in": "r²SCAN", "starting_structure": "a calculated one from the Materials Project"}, "ground_state": {"method": "r²SCAN", "program": "dft", "energy_above_hull_meV_per_atom": 29, "band_gap_eV": 0.0, "magnetic_order": "antiferromagnetic"}, "notes_on_the_results": {"notes": ["The valence and conduction bands overlap, by at least 0.14 eV.", "The remaining notes are on the crystal's structure and ground state.", "The crystal lies 29 meV per atom above another structure of this formula, one from our own calculations in space group Ibam."]}, "run_times": {"this_property": ["HSE06 single point with band energies (40 atoms, 6 k-points, bands at 13 k-points, spin-polarised): 23 min on 32 vCPUs (AMD EPYC).", "HSE06 single point (40 atoms, 6 k-points, spin-polarised): 24 min on 16 vCPUs (AMD EPYC).", "Together these used 19 vCPU-hours."]}}